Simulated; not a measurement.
{"fragment": "MoO(N(CH3)2)", "formula": "MoC2H6NO", "face": "Mo(111)", "about": "Part of a network of reactions for the thermal atomic layer deposition of Mo on itself. The slab was cut from the crystal at rev-vdW-DF2's lattice (a = 3.149 Å), and is 9.7 Å thick, with its lowest 50% of atoms held. In rev-vdW-DF2 its surface energy is 8% above that of the lowest face that was tried, (110). In rev-vdW-DF2's tests of this slab with Cl, CO and an adatom, a finer k-mesh than the energies' moved an energy of adsorption by up to 0.03 eV (1.5%), a wider cell (where the site was the same) by 0.010 eV (0.6%), and more held layers by 0.06 eV (3.7%), where the percentages are of those energies' mean size.", "method": "Plane-wave PAW DFT. rev-vdW-DF2 made the structures and vibrations, from starts that learned potentials proposed, and r²SCAN+rVV10, optB88-vdW and RPBE are single points on those structures. optB88-vdW is close kin to rev-vdW-DF2, so their agreement shows little, and RPBE has no dispersion, so it binds large fragments too weakly. A star marks what is adsorbed. Each fragment is alone in its cell on a clean face, where a film that grows is crowded and rough. Energies are electronic, with no zero-point energy unless they say so. The slab is Mo84, with its lowest 42 atoms held, in a cell of 1.20 nm² by 27.5 Å, with a dipole correction. Its k-mesh is 2×2 shifted for structures and 3×3 shifted for energies, which are extrapolated from a Gaussian smearing of 0.2 eV. Each energy had a search for lower electronic states. rev-vdW-DF2's also tested for a magnet, and the other methods have spin only where it found one. Free molecules and solids were relaxed in rev-vdW-DF2 too, in cells and meshes of their own, and each method has one cutoff for them and the slab. Atoms count as bonded within 1.22 times the sum of their covalent radii plus 0.1 Å, and hollows of different stacking aren't told apart. Wavenumbers are with the slab held still, so by the reduced mass the stretch of a bond to one of its atoms is too low, by up to about half where that atom is much the lighter.", "search": "The learned potential PET-MAD relaxed 112 starts, which were made by docking it at random sites. It then tried 96 changes to the lowest. Another learned potential relaxed 144 more starts. DFT relaxed 2 of the proposed structures.", "known_errors": ["Against 9 binding energies of H, O and small molecules on Ru, Rh and Ir, derived from measurements, the mean absolute error was 0.33 eV (29% of the mean size) in rev-vdW-DF2, 0.49 (43%) in r²SCAN+rVV10, 0.33 (29%) in optB88-vdW and 0.29 (25%) in RPBE. In rev-vdW-DF2, all of them were too strong. RPBE's error is mostly that of NH₃ and two alkanes, which it binds too weakly or not at all. In rev-vdW-DF2, 7 differences between them of over 0.2 eV (0.61 on average) were 25% off, and 100% had the right sign. So rev-vdW-DF2 missed our pass mark (0.2 eV and 25%, with differences under 50% off and 85% right in sign). Trends between faces are barely tested. No measured case had a halogen, a precursor or a large ligand, or was on Mo or a compound.", "In all 26 whole reactions that were checked against tabulated enthalpies (of metal halides, carbonyls and RuO₄), all four methods put the way from the gaseous precursor to the film too far uphill, by a mean 1.6 to 1.9 eV a molecule (47% to 57% of the mean size). Their spread doesn't show this error, and how it's shared among the steps is unknown.", "A random 75 early fragments were searched again, about three times as hard and from another seed. In rev-vdW-DF2 that found a state over 0.1 eV lower (3% of a mean formation energy) in 6 of them, by at most 0.8 eV. The larger ones among them had had about 50 to 65 starts on PET-MAD, where later ones have 112."], "first_starts_that_became_something_else_on_PET-MAD": {"MoO* + N(CH3)2*": 1}, "formation_energy_eV": {"reaction": "Mo(solid) + 2 CH4(g) + NH3(g) + H2O(g) → MoO(N(CH3)2)* + 3.5 H2(g)", "rev-vdW-DF2": -1.1, "r²SCAN+rVV10": -1.08, "optB88-vdW": -1.26, "RPBE": 0.33, "range": "1.59 eV, 169% of their mean size (0.18 eV without RPBE)", "signs": "differ, but only by RPBE's"}, "in_rev-vdW-DF2": {"bonded": "Mo to 7 Mo; N to 1 Mo; O to 2 Mo", "bonds_to_the_slab_Å": {"Mo1–Mo(s)": [2.54, 2.62, 2.79, 2.85, 3.05, 3.07, 3.17], "N6–Mo(s)": [2.19], "O11–Mo(s)": [2.06, 2.14]}, "own_bonds_Å": {"Mo1–N6": 2.13, "C2–N6": 1.48, "N6–C7": 1.48, "Mo1–O11": 1.96}, "bader_charge_e": -0.98, "bader_charges_e": {"Mo1": 0.64, "C2": 0.27, "N6": -1.12, "C7": 0.3, "O11": -1.09}, "work_function_eV": {"clean": 4.27, "with_it": 3.86}, "d_band_centre_of_the_bonded_atoms_when_clean_eV": -0.17, "largest_move_of_a_slab_atom_Å": 0.15, "wavenumbers_cm-1": "73 95 105 139 143 185 193 221 240 272 290 388 406 488 533 887 998 1062 1090 1116 1191 1374 1397 1411 1424 1430 1440 2879 2884 2934 2939 2981 2985", "poses_and_their_eV_above_it_on_the_structures_mesh": [["Mo to 7 Mo; N to 1 Mo; O to 2 Mo", 0.0], ["Mo to 7 Mo; N to 1 Mo; O to 1 Mo", 0.11]], "structure_Å": "Mo1 0.00 0.00 1.00; C2 -0.59 -2.17 3.01; H3 0.29 -2.58 2.49; H4 -1.24 -3.01 3.31; H5 -0.25 -1.66 3.93; N6 -1.32 -1.23 2.13; C7 -2.46 -0.68 2.89; H8 -3.14 -1.49 3.21; H9 -2.10 -0.16 3.80; H10 -3.02 0.03 2.27; O11 1.76 0.82 1.26; Mo(s) 0.01 -0.13 -1.54; Mo(s) -2.52 0.37 -0.71; Mo(s) 0.86 -2.54 -0.67; Mo(s) 1.78 1.89 -0.59; Mo(s) -0.91 2.28 0.07; Mo(s) 2.61 -0.63 0.05; Mo(s) -1.68 -2.05 0.14"}, "run_times": ["a search for a fragment's poses with the learned potential PET-MAD (95 atoms): 669 s on 16 vCPUs (AMD EPYC).", "relaxations with a learned potential, and not DFT (95 atoms): 33 s on one shared H100.", "rev-vdW-DF2 relaxation of a slab, 3 runs (84 to 95 atoms): 71 to 207 s each on 16 vCPUs (AMD EPYC, Intel Xeon).", "rev-vdW-DF2 single point on a slab, with a search for lower electronic states, 3 runs (84 to 95 atoms): 73 to 970 s each on 16 vCPUs (AMD EPYC, Intel Xeon).", "r²SCAN+rVV10 single point on a slab, with a search for lower electronic states, 2 runs (84 to 95 atoms): 220 to 392 s each on 16 vCPUs (AMD EPYC, Intel Xeon).", "optB88-vdW single point on a slab, with a search for lower electronic states, 2 runs (84 to 95 atoms): 70 to 104 s each on 16 vCPUs (AMD EPYC).", "RPBE single point on a slab, with a search for lower electronic states, 2 runs (84 to 95 atoms): 80 to 131 s each on 16 vCPUs (AMD EPYC, Intel Xeon).", "rev-vdW-DF2 force constants of an adsorbate by finite differences in the DFT code, 2 runs (95 atoms): 1,032 to 1,550 s each on 16 vCPUs (AMD EPYC, Intel Xeon)."]}